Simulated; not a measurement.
{"formula": "ZrCl4", "space_group": "Pca2_1", "property": "spin–orbit splittings at the band edges", "method": {"name": "r²SCAN with spin–orbit coupling", "program": "dft", "known_error": "In our tests on 11 semiconductors with no atom heavier than tellurium, r²SCAN's split-off energies were typically 5% under the measured ones (in Carrier and Wei, arXiv:cond-mat/0403409), while its gaps are usually too narrow, and its spin splittings have had only one test against measurement (Sakano et al., arXiv:1205.3005)."}, "notes": ["The bands, and so the gap, were made self-consistent with spin–orbit coupling, with no atom moved.", "Coordinates of k are in the reciprocal axes of the conventional cell.", "The remaining notes are on the crystal's structure and ground state.", "The gap of a halide in r²SCAN+rVV10 is typically 25 to 35% too narrow, by our tests."], "structure": {"cell": {"a": 6.217, "b": 7.328, "c": 11.905}, "sites": [["Zr", "4a", 0.0782, 0.1671, 0], ["Cl", "4a", 0.0751, 0.6332, 0.3711], ["Cl", "4a", 0.0915, 0.111, 0.3852], ["Cl", "4a", 0.226, 0.3711, 0.128], ["Cl", "4a", 0.2494, 0.8918, 0.6164]], "relaxed_in": "r²SCAN+rVV10", "starting_structure": "a calculated one from the Open Quantum Materials Database"}, "values": {"r²SCAN_gap_without_the_coupling_eV": 3.99, "r²SCAN_gap_with_the_coupling_eV": 3.98, "valence_top_at": "near k = (0.46, 0, 0)", "conduction_bottom_at": "near k = (0.46, 0, 0)", "valence_spin_splitting_meV": 5, "valence_spin_splitting_coefficient_α_eV_Å": 0.06, "conduction_spin_splitting_meV": 0}, "ground_state": {"method": "r²SCAN+rVV10", "program": "dft", "energy_above_hull_meV_per_atom": 0, "magnetic_order": "none"}, "notes_on_the_results": {"notes": ["Without the coupling, neither edge is a threefold level that lies clear of the other bands, so no split-off energy is given.", "Spins at the valence edge: the band's two branches lie 5.0 meV apart. The edge lies 0.042 Å⁻¹ from the zone-boundary point k = (0.5, 0, 0), where time reversal makes them meet, and 1.6 meV higher than the band there. Near that point they part by 2αk, with a linear coefficient α of 0.06 eV Å along [1 0 0], under 0.05 along [0 0 1], and next to nothing at right angles to both. The spins keep mostly to one axis, along [0 1 0]. Their component along it makes up 100% of their squared length, with each direction of k weighted by its splitting squared. But the spin–orbit field that splits the branches keeps less to one axis than the spins do, since they follow it more fully along some axes than along others. The field's share, which is the largest α² over the sum of α² along α's three principal axes, is 84%, and counts as the overall share. Rashba's pattern makes up 50% of the spins' squared length, with the same weights.", "Spins at the conduction edge: the band's two branches lie within 1 meV of each other. The edge lies 0.042 Å⁻¹ from the zone-boundary point k = (0.5, 0, 0), where time reversal makes them meet, and 3.6 meV lower than the band there. That is more than the splitting, so the edge has been moved by something else, and no linear coefficient describes it."]}, "run_times": {"this_property": ["r²SCAN single point (20 atoms, 18 k-points): 19 s on 4 vCPUs (AMD EPYC).", "r²SCAN single point (20 atoms, 90 k-points): 15 s on 16 vCPUs (AMD EPYC).", "r²SCAN single point with band energies, 2 runs (20 atoms, 18 k-points): 16 s (bands at 21 k-points) and 29 s (bands at 60 k-points) on 16 vCPUs (AMD EPYC).", "r²SCAN single point with band energies (20 atoms, 18 k-points, bands at 8 k-points): 26 s on 4 vCPUs (AMD EPYC).", "r²SCAN+SOC single point with band energies (20 atoms, 18 k-points, with a search for the band edges over many further k-points): 2.8 min on 16 vCPUs (AMD EPYC).", "Together these used 64 vCPU-minutes."]}}